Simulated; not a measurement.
{"formula": "PtS2", "space_group": "P-3m1", "property": "Bader charges", "method": {"name": "r²SCAN+rVV10, with Bader's analysis of the density", "program": "our DFT code", "known_error": "In our tests on over 100 crystals, our DFT code's and VASP's mean charges of an element differed by 0.01 e in the median, and by about 0.3 e at most, in perchlorates, where our DFT code's match a calculation with all the electrons."}, "notes": ["A Bader charge is not an oxidation state: in a salt it's usually smaller, and in an alloy it also counts how the atoms share the space.", "Our own script averages the atoms' charges, and gives any maximum of the density on a bond between two like atoms of a non-metal or metalloid to those atoms.", "The values leave out spin–orbit coupling."], "caution": "The crystal's structure or ground state is in some doubt; see the notes after the results.", "structure": {"cell": {"a": 3.552, "c": 5.127}, "sites": [["Pt", "1a", 0, 0, 0], ["S", "2d", "1/3", "2/3", 0.2391]], "relaxed_in": "r²SCAN+rVV10", "starting_structure": "a measured one from the Crystallography Open Database"}, "values": {"mean_charges_e": {"Pt": 0.53, "S": -0.26}, "mean_basin_volumes_Å3": {"Pt": 16.0, "S": 20.0}}, "ground_state": {"method": "r²SCAN+rVV10", "program": "our DFT code", "energy_above_hull_meV_per_atom": 0, "magnetic_order": "none"}, "notes_on_the_results": {"notes": ["The remaining notes are on the crystal's structure and ground state.", "At its size, the gap in r²SCAN+rVV10 is typically 20 to 40% too narrow, by our tests, and can be under half the real one."]}, "run_times": {"this_property": ["Our DFT code, r²SCAN+rVV10 single point with Bader charges (3 atoms, 864 k-points): 5 s on 4 vCPUs (Intel Xeon)."]}}